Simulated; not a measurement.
{"material": "amorphous Sb₃₆Ge₃₄Te₃₀", "family": "selector and phase-change alloys", "design": {"base": "Ge", "second": "Sb", "second_percent": 36, "third": "Te", "third_percent": 30, "fourth": null, "fourth_percent": 0}, "nominal_atomic_percent": {"Ge": 34.0, "Sb": 36.0, "Te": 30.0}, "method": "One cell of this glass, which learned potentials quenched from the melt and DFT then relaxed. One cell's values scatter about the glass's. The melts were cooled under a load, which was chosen to bring six trial glasses near their measured densities. So fast a quench leaves more disorder than a real glass has, and the composition may really crystallise or unmix. The cells were relaxed in r²SCAN+rVV10 at one k-point, without spin, first by VASP and then more tightly by our DFT code, which moved this cell's atoms by up to 0.07 Å. The density, the neighbours, the spectrum and HSE06's levels are our DFT code's, of the cells as it left them. The moduli, the formation energy and any dielectric constant are VASP's, of the cells as VASP had left them. A cell counts as relaxed if no force is over 0.15 eV/Å. A learned potential proposes how the ions follow a strain or a field, and directions in which it slides are pinned. That can leave one cell's modulus a fifth too high. The moduli are Voigt's averages, an upper bound. Neighbours are counted within 0.4 Å of the sum of their covalent radii but not across four-membered rings, and their means are over the atoms. The mean bond length averages each kind of bond's median. The formation energy is from the elements' crystals and molecules, whose runs had their own cutoff and k-meshes, with no correction. The electrons' responses are plain r²SCAN's. The spectrum is our DFT code's, of independent electrons on a 2×2×2 mesh, with the empty bands raised by HSE06's shift. Tauc's line is fitted where α is 100,000 to 400,000 per cm. The index is at 1550 nm, from that spectrum alone. The index leaves out the defects' absorption, below the Tauc gap or under 0.25 eV in r²SCAN. A nearly gapless cell's index can be a fifth from the others'. In plain r²SCAN this cell's gap is 0.32 eV at Γ, but 0.02 eV on the spectrum's mesh, so a gap at Γ overstates its band gap.", "check_against_measurements": {"summary": "Against measurements on chalcogenide films and glasses, this method's mean error, and its root-mean-square error in a change, were: density 3% low and 4% (32 cases, and 1 with no value); Young's modulus 14% low and 20% (32 cases); index 7% high and 11% (18 cases); dielectric constant κ 4% high and 24% (8 cases, and 2 with no value); Tauc gap 22% low and 29% (27 cases). Over amorphous materials of all sorts, they were 1% high and 2% for 50 bond lengths, and 1% high and 13% for 53 coordination numbers. Between like materials the Tauc gap did no better than predicting no change. There were too few cases to judge dielectric constant κ. No formation energy or thermal conductivity was compared. The check didn't have our DFT code's relaxation, spectra and levels, so the errors with those are untested.", "properties": {"density": {"bar": "met", "least_change_taken_as_resolved": "10%"}, "Young's modulus": {"bar": "missed, with an error in a change of 20%, against a bar of 13% and 44% for predicting no change", "least_change_taken_as_resolved": "22%"}, "refractive index": {"bar": "missed, with an error in a change of 11%, against a bar of 3.5% and 22% for predicting no change", "least_change_taken_as_resolved": "13%"}, "mean bond length": {"bar": "missed, with an error in a change of 2.7% among films, against a bar of 2% and 22% for predicting no change", "least_change_taken_as_resolved": "4%"}, "mean coordination number": {"bar": "missed, with an error in a change of 13% (15% among films), against a bar of 10% and 69% for predicting no change", "least_change_taken_as_resolved": "17%"}}, "failed": {"Tauc gap, between like materials": "an error in a change of 29%, against a bar of 9% and 24% for predicting no change"}}, "atoms_in_the_cell": {"Ge": 34, "Sb": 36, "Te": 30}, "density_g_per_cm3": 5.881, "youngs_modulus_gpa": null, "mean_coordination": 3.16, "mean_bond_length_angstrom": 2.753, "formation_energy_ev_per_atom": 0.092, "refractive_index": 5.606, "bulk_modulus_gpa": null, "shear_modulus_gpa": null, "hse06_gap_between_levels_at_gamma_ev": 0.434, "failures": ["It gave no response to a field. As VASP had left it, its gap in r²SCAN is under 0.25 eV, which is too narrow for a finite field."], "structure_from_the_learned_potential": {"cubic_cell_side_angstrom": 14.435, "positions_angstrom": {"Ge": [[9.315, 8.213, 8.969], [12.722, 13.346, 6.078], [9.682, 14.297, 14.047], [10.785, 3.451, 10.641], [12.686, 2.654, 12.042], [13.693, 6.752, 11.275], [8.358, 6.542, 10.635], [6.984, 4.77, 1.257], [13.513, 9.783, 9.243], [7.246, 9.775, 8.382], [8.612, 8.181, 1.726], [9.582, 1.306, 10.807], [4.008, 2.51, 9.385], [4.856, 13.55, 12.03], [10.104, 12.196, 8.952], [8.639, 4.398, 7.383], [6.361, 7.147, 1.436], [13.216, 0.365, 13.12], [11.106, 10.745, 3.589], [6.116, 9.961, 10.622], [14.402, 12.234, 1.384], [3.144, 4.569, 8.222], [7.491, 11.084, 14.064], [5.197, 10.24, 0.092], [1.614, 2.608, 2.939], [2.744, 6.433, 1.327], [11.367, 14.079, 10.048], [9.685, 5.09, 12.105], [4.887, 7.777, 14.028], [5.135, 5.022, 12.731], [13.029, 14.133, 2.443], [8.282, 4.776, 3.347], [8.08, 1.407, 12.878], [7.086, 4.942, 9.279]], "Sb": [[4.567, 0.576, 7.602], [2.59, 9.488, 3.913], [5.055, 6.401, 8.367], [9.329, 9.176, 13.74], [6.038, 1.272, 3.46], [7.527, 12.461, 8.285], [5.506, 0.441, 14.294], [0.852, 5.894, 8.839], [4.745, 12.111, 5.668], [14.207, 1.835, 8.146], [11.253, 4.414, 8.145], [8.458, 10.08, 3.551], [1.044, 7.276, 5.184], [3.393, 11.54, 13.103], [9.001, 3.586, 14.227], [13.149, 4.277, 14.182], [14.218, 4.315, 6.547], [1.884, 0.542, 6.499], [3.7, 2.668, 13.704], [8.974, 8.318, 5.799], [11.301, 6.769, 5.263], [0.363, 3.33, 10.609], [13.141, 8.928, 4.617], [3.414, 9.934, 10.704], [6.102, 3.123, 10.955], [3.146, 13.446, 1.222], [13.889, 12.598, 8.989], [8.412, 1.861, 6.506], [5.665, 2.688, 5.932], [13.395, 8.061, 1.867], [2.425, 1.501, 11.259], [1.16, 13.255, 11.216], [7.007, 8.078, 12.318], [7.309, 5.946, 5.592], [3.381, 12.551, 9.486], [1.722, 12.121, 7.171]], "Te": [[0.985, 5.488, 13.016], [4.591, 7.115, 3.416], [10.954, 13.424, 3.922], [0.587, 5.517, 2.748], [10.318, 6.217, 2.397], [13.804, 1.625, 4.062], [5.181, 9.535, 6.747], [4.87, 11.459, 2.43], [0.524, 11.693, 3.955], [7.486, 12.928, 5.492], [12.05, 10.67, 1.081], [7.208, 12.247, 11.674], [11.481, 1.064, 7.384], [1.14, 1.714, 0.385], [2.561, 3.942, 5.724], [9.157, 2.364, 3.583], [11.57, 6.548, 13.225], [0.018, 9.251, 11.723], [1.63, 9.002, 1.249], [3.769, 6.459, 10.942], [10.301, 10.111, 10.56], [11.847, 7.209, 8.381], [11.652, 1.261, 0.792], [3.252, 0.325, 3.75], [4.825, 3.534, 2.099], [7.524, 0.972, 9.205], [11.284, 11.127, 6.883], [1.369, 8.665, 7.872], [8.228, 12.92, 1.331], [11.31, 12.804, 12.603]]}}, "structure_relaxed_by_dft": {"cubic_cell_side_angstrom": 14.448, "positions_angstrom": {"Ge": [[9.358, 8.219, 9.034], [12.789, 13.209, 6.119], [9.698, 14.298, 14.02], [10.677, 3.456, 10.713], [12.601, 2.664, 12.077], [13.57, 6.729, 11.289], [8.371, 6.589, 10.707], [6.977, 4.737, 1.293], [13.297, 9.925, 9.392], [7.415, 9.884, 8.272], [8.597, 8.1, 1.708], [9.514, 1.279, 10.789], [3.936, 2.602, 9.451], [4.854, 13.551, 12.054], [10.115, 12.293, 8.981], [8.58, 4.448, 7.482], [6.331, 7.125, 1.449], [13.229, 0.457, 13.185], [11.194, 10.607, 3.293], [6.29, 10.081, 10.55], [0.018, 12.128, 1.163], [3.098, 4.695, 8.311], [7.509, 11.14, 14.07], [5.229, 10.234, 0.061], [1.722, 2.566, 2.994], [2.783, 6.33, 1.364], [11.423, 14.195, 10.059], [9.58, 5.073, 12.213], [4.863, 7.768, 14.02], [5.083, 5.106, 12.831], [13.085, 14.012, 2.286], [8.283, 4.728, 3.411], [8.016, 1.385, 12.859], [7.017, 5.046, 9.342]], "Sb": [[4.528, 0.727, 7.623], [2.613, 9.487, 3.868], [4.958, 6.57, 8.559], [9.281, 9.13, 13.739], [6.154, 1.096, 3.508], [7.522, 12.594, 8.281], [5.526, 0.334, 14.368], [0.748, 5.927, 8.898], [4.728, 12.087, 5.697], [14.188, 1.879, 8.176], [11.183, 4.441, 8.242], [8.561, 10.001, 3.541], [1.058, 7.266, 5.199], [3.416, 11.482, 13.045], [8.943, 3.52, 14.312], [13.061, 4.266, 14.231], [14.21, 4.382, 6.574], [1.802, 0.635, 6.495], [3.802, 2.653, 13.863], [9.097, 8.272, 5.771], [11.373, 6.73, 5.12], [0.295, 3.386, 10.742], [13.086, 9.007, 4.543], [3.618, 10.06, 10.568], [6.094, 3.224, 11.007], [3.21, 13.362, 1.272], [13.902, 12.689, 9.041], [8.332, 1.885, 6.604], [5.69, 2.699, 5.833], [13.442, 7.931, 1.824], [2.385, 1.538, 11.368], [1.187, 13.312, 11.276], [6.973, 8.14, 12.312], [7.35, 5.976, 5.605], [3.431, 12.718, 9.447], [1.656, 12.24, 7.205]], "Te": [[0.896, 5.41, 13.021], [4.6, 7.042, 3.45], [11.137, 13.205, 3.888], [0.525, 5.443, 2.66], [10.328, 6.109, 2.389], [13.914, 1.469, 3.918], [5.361, 9.469, 6.581], [4.933, 11.348, 2.47], [0.588, 11.689, 3.777], [7.402, 13.054, 5.408], [12.093, 10.647, 0.824], [7.286, 12.357, 11.694], [11.595, 1.032, 7.169], [1.299, 1.754, 0.463], [2.527, 4.348, 5.741], [9.172, 2.312, 3.713], [11.486, 6.527, 13.32], [0.046, 9.209, 11.707], [1.639, 8.904, 1.211], [3.628, 6.474, 11.077], [10.454, 10.15, 10.572], [11.861, 7.204, 8.363], [11.574, 1.246, 0.868], [3.329, 0.272, 3.765], [4.853, 3.448, 2.169], [7.328, 0.993, 9.307], [11.134, 11.181, 6.867], [1.346, 8.533, 7.767], [8.365, 12.879, 1.376], [11.456, 12.923, 12.545]]}}, "structure_as_vasp_had_left_it": {"cubic_cell_side_angstrom": 14.462, "positions_angstrom": {"Ge": [[9.381, 8.23, 9.041], [12.803, 13.236, 6.115], [9.707, 14.314, 14.036], [10.694, 3.456, 10.718], [12.62, 2.664, 12.088], [13.6, 6.753, 11.301], [8.389, 6.592, 10.708], [6.973, 4.75, 1.287], [13.27, 9.959, 9.448], [7.425, 9.885, 8.276], [8.604, 8.112, 1.716], [9.518, 1.281, 10.803], [3.943, 2.592, 9.457], [4.861, 13.569, 12.059], [10.133, 12.311, 8.979], [8.595, 4.439, 7.477], [6.332, 7.143, 1.447], [13.25, 0.457, 13.208], [11.21, 10.622, 3.317], [6.291, 10.084, 10.557], [0.02, 12.156, 1.192], [3.106, 4.692, 8.316], [7.52, 11.147, 14.078], [5.235, 10.243, 0.055], [1.721, 2.579, 3.0], [2.775, 6.359, 1.337], [11.434, 14.213, 10.076], [9.603, 5.081, 12.221], [4.86, 7.773, 14.023], [5.097, 5.101, 12.842], [13.087, 14.043, 2.309], [8.283, 4.733, 3.407], [8.02, 1.393, 12.877], [7.035, 5.039, 9.344]], "Sb": [[4.534, 0.703, 7.635], [2.625, 9.502, 3.87], [4.975, 6.572, 8.556], [9.302, 9.133, 13.754], [6.143, 1.098, 3.505], [7.534, 12.598, 8.269], [5.539, 0.336, 14.383], [0.755, 5.936, 8.901], [4.706, 12.08, 5.713], [14.204, 1.879, 8.181], [11.209, 4.443, 8.238], [8.567, 10.02, 3.552], [1.081, 7.259, 5.187], [3.414, 11.501, 13.061], [8.956, 3.533, 14.329], [13.088, 4.268, 14.249], [14.23, 4.383, 6.569], [1.801, 0.615, 6.499], [3.803, 2.656, 13.867], [9.106, 8.278, 5.779], [11.385, 6.726, 5.124], [0.298, 3.386, 10.742], [13.11, 9.009, 4.561], [3.609, 10.055, 10.586], [6.109, 3.212, 11.016], [3.2, 13.377, 1.258], [13.9, 12.717, 9.07], [8.342, 1.868, 6.599], [5.688, 2.695, 5.846], [13.443, 7.952, 1.822], [2.388, 1.532, 11.382], [1.177, 13.318, 11.312], [6.987, 8.139, 12.321], [7.35, 5.978, 5.609], [3.421, 12.718, 9.463], [1.641, 12.228, 7.224]], "Te": [[0.91, 5.419, 13.031], [4.596, 7.058, 3.45], [11.127, 13.23, 3.902], [0.525, 5.45, 2.645], [10.339, 6.112, 2.388], [13.91, 1.503, 3.933], [5.375, 9.46, 6.57], [4.931, 11.358, 2.462], [0.575, 11.704, 3.811], [7.385, 13.067, 5.393], [12.097, 10.664, 0.836], [7.296, 12.365, 11.697], [11.588, 1.039, 7.196], [1.293, 1.759, 0.459], [2.543, 4.342, 5.736], [9.169, 2.31, 3.707], [11.511, 6.538, 13.332], [0.055, 9.239, 11.747], [1.626, 8.94, 1.205], [3.636, 6.469, 11.08], [10.467, 10.17, 10.592], [11.885, 7.213, 8.365], [11.58, 1.26, 0.872], [3.317, 0.264, 3.768], [4.843, 3.462, 2.17], [7.334, 0.98, 9.311], [11.18, 11.177, 6.883], [1.393, 8.517, 7.756], [8.356, 12.896, 1.376], [11.473, 12.932, 12.568]]}}, "notes_on_the_results": {"why_null": "Values of youngs_modulus_gpa, bulk_modulus_gpa and shear_modulus_gpa that aren't known to be sound are left out."}, "run_times": ["melt and quench on a learned NEP in LAMMPS, and an anneal on PET-MAD-S 1.6, 6 runs (100 atoms): 1,065 to 1,153 s each on 4 vCPUs (AMD EPYC).", "r²SCAN+rVV10 relaxation in our DFT code, 6 runs (100 atoms): 69 to 258 s each on 8 vCPUs (AMD EPYC).", "r²SCAN optical spectrum and HSE06 levels in our DFT code, 6 runs (100 atoms): 113 to 128 s each on 16 vCPUs (AMD EPYC)."]}